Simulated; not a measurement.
{"formula": "C12H24MnN10O8", "space_group": "P-1", "property": "relaxed structure and formation energy", "method": {"name": "r²SCAN+rVV10", "program": "dft", "known_error": "On molecular and organic crystals with hydrogen in our tests, none with a Hubbard U, it put 14 formation energies 0.1 eV per atom below their measured enthalpies, and made volumes 5% too small, on average. Its competing phases and elements may have used any of our builds. Put on one zero, their energies agreed within 0.13 meV per atom in nine of ten, but about one magnetic run in fifty ended in another state."}, "notes": ["The hull is built from a list of measured and predicted phases of these elements, in the same method. Most of those were relaxed by a learned potential and then loosely by DFT, which in a few left the potential's cell as it was.", "In our tests the cohesive energies of 22 transition metals missed by 0.4 eV per atom on average, and a compound carries its elements' errors in proportion.", "The formation energy leaves out zero-point energy, which matters with so much hydrogen.", "The cohesive energy is relative to free atoms, and not to free molecules.", "An organic compound can lie far above the hull and still keep, since its bonds change only over high barriers.", "The groups are judged by their atoms' distances, and leave out bonds to metals.", "A label such as C1 counts that element's sites, in the structure's order.", "The formation energy is relative to antiferromagnetic δ-Mn (lower in r²SCAN+rVV10 than its usual form), graphite, O₂ molecules, N₂ molecules and H₂ molecules.", "Our list of phases has no other structure of this formula, so none was compared.", "Without a U, the gap in r²SCAN+rVV10 of a compound with moments on an open d shell can be several times too narrow.", "r²SCAN+rVV10 can choose the wrong magnetic order, or give one to a crystal that really has none."], "caution": "Some of these results are doubtful; see the notes after them.", "values": {"formation_energy_eV_per_atom": -0.433, "energy_above_hull_meV_per_atom": 184, "cohesive_energy_eV_per_atom": 4.48, "band_gap_eV": 1.79, "gap_is_direct": false, "least_direct_gap_eV": 1.85, "density_g_per_cm3": 1.62, "volume_Å3_per_atom": 9.13, "magnetic_order": "ferromagnetic", "kind_of_order_is_decided_in_this_method": false, "net_moment_μB_per_formula_unit": 5.0, "covalent_groups_of_non_metals_per_formula_unit": {"C6H4N5": 2, "H2O": 8}, "dimensions_of_bonding": 0, "is_polar": false, "nearest_neighbours_Å": {"O–H": 0.98, "C–H": 1.08, "N–N": 1.31, "C–N": 1.33, "C–C": 1.39, "Mn–O": 2.13}, "neighbours": {"Mn": "4 O (2 at 2.13 and 2 at 2.21 Å) and 2 N at 2.27 Å [MnO₄N₂ octahedron, angles 84 to 96°]", "C1 and C5": "1 H at 1.08 Å, 1 N at 1.33 to 1.34 Å and 1 C at 1.39 Å (N–C–C 122 to 124°)", "C2": "3 C (1 at 1.39, 1 at 1.40 and 1 at 1.45 Å)", "C3": "2 N at 1.34 Å and 1 C at 1.45 Å", "C4 and C6": "1 H at 1.08 Å and 2 C at 1.39 to 1.40 Å (C–C–C 119°)", "O1 and O2": "2 H at 0.98 to 0.99 Å (106 to 111° apart) and 1 Mn at 2.13 to 2.21 Å", "O3 and O4": "2 H at 0.99 Å (105 to 107° apart)", "N1 and N4": "1 N at 1.33 Å and 1 C at 1.34 Å (N–N–C 105°)", "N2": "2 C at 1.33 and 1.34 Å (118° apart) and 1 Mn at 2.27 Å", "N3 and N5": "2 N at 1.31 to 1.33 Å (109 to 110° apart)", "H1": "1 O at 0.99 Å, facing 1 N at 1.72 Å (O–H···N 167°)", "H2, H4, H7 and H11": "1 C at 1.08 Å", "H3, H6 and H10": "1 O at 0.98 to 0.99 Å, facing 1 O at 1.73 to 1.75 Å (O–H···O 173 to 175°)", "H5, H8 and H12": "1 O at 0.99 Å, facing 1 N at 1.76 to 1.81 Å (O–H···N 170 to 179°)", "H9": "1 O at 0.98 Å, facing 1 O at 1.79 Å (O–H···O 165°)"}, "lowest_mixture_of_other_formulas": [{"formula": "NH4CH2O2N", "space_group": "Ibam", "share_of_atoms": 0.667, "formation_energy_eV_per_atom": -0.731, "structure_is_from": "the Materials Project"}, {"formula": "C3H6N6", "space_group": "P2_1/c", "share_of_atoms": 0.136, "formation_energy_eV_per_atom": -0.23}, {"formula": "C", "share_of_atoms": 0.13}, {"formula": "Mn3O4", "space_group": "I4_1/amd", "share_of_atoms": 0.042, "formation_energy_eV_per_atom": -2.125}, {"formula": "NH3", "space_group": "P2_13", "share_of_atoms": 0.024, "formation_energy_eV_per_atom": -0.365, "structure_is_from": "the Materials Project"}], "energy_above_that_mixture_meV_per_atom": 184}, "structure": {"cell": {"a": 7.922, "b": 8.59, "c": 8.565, "alpha": 83.45, "beta": 65.72, "gamma": 71.03}, "sites": [["Mn", "1a", 0, 0, 0], ["C", "2i", 0.0001, 0.1587, 0.3042], ["C", "2i", 0.0415, 0.7785, 0.537], ["C", "2i", 0.0946, 0.2923, 0.4786], ["C", "2i", 0.2109, 0.7896, 0.4004], ["C", "2i", 0.2756, 0.9198, 0.5936], ["C", "2i", 0.3296, 0.8603, 0.4305], ["O", "2i", 0.0919, 0.7443, 0.0487], ["O", "2i", 0.2991, 1.0017, 0.9381], ["O", "2i", 0.3503, 0.5101, 0.8028], ["O", "2i", 0.4153, 0.2464, 0.0001], ["N", "2i", 0.0892, 0.3377, 0.6252], ["N", "2i", 0.1115, 0.912, 0.7247], ["N", "2i", 0.2408, 0.3936, 0.5799], ["N", "2i", 0.2466, 0.3194, 0.3452], ["N", "2i", 0.3341, 0.3829, 0.4129], ["H", "2i", 0.0356, 0.6973, 0.1629], ["H", "2i", 0.1304, 0.1646, 0.1957], ["H", "2i", 0.18, 0.6568, 0.9615], ["H", "2i", 0.249, 0.7437, 0.2737], ["H", "2i", 0.3054, 0.4731, 0.7254], ["H", "2i", 0.3348, 0.0959, 0.9561], ["H", "2i", 0.3642, 0.975, 0.6233], ["H", "2i", 0.3477, 0.286, 0.1215], ["H", "2i", 0.3839, 0.9041, 0.9703], ["H", "2i", 0.4005, 0.3442, 0.9282], ["H", "2i", 0.463, 0.8698, 0.328], ["H", "2i", 0.4606, 0.5491, 0.7256]], "relaxed_in": "r²SCAN+rVV10", "before_relaxation": {"source": "a measured one from the Crystallography Open Database", "space_group": "P-1", "cell": {"a": 8.137, "b": 8.629, "c": 8.761, "alpha": 84.88, "beta": 65.35, "gamma": 72.57}, "sites": [["Mn", "1a", 0, 0, 0], ["C", "2i", 0.0028, 0.1594, 0.3045], ["C", "2i", 0.0378, 0.7784, 0.5396], ["C", "2i", 0.0973, 0.2914, 0.4786], ["C", "2i", 0.2038, 0.7881, 0.4081], ["C", "2i", 0.2665, 0.9175, 0.599], ["C", "2i", 0.3196, 0.8579, 0.4394], ["O", "2i", 0.0752, 0.7483, 0.0503], ["O", "2i", 0.2939, 0.9983, 0.941], ["O", "2i", 0.3481, 0.5128, 0.8062], ["O", "2i", 0.4177, 0.2468, 0.0019], ["N", "2i", 0.0912, 0.3331, 0.624], ["N", "2i", 0.1059, 0.9108, 0.7276], ["N", "2i", 0.2428, 0.388, 0.5813], ["N", "2i", 0.2464, 0.3178, 0.3484], ["N", "2i", 0.3346, 0.3786, 0.4175], ["H", "2i", 0.0413, 0.705, 0.1452], ["H", "2i", 0.1137, 0.167, 0.2156], ["H", "2i", 0.1514, 0.6712, 0.9787], ["H", "2i", 0.2369, 0.7485, 0.3007], ["H", "2i", 0.3145, 0.4729, 0.7425], ["H", "2i", 0.3229, 0.082, 0.9526], ["H", "2i", 0.3457, 0.9643, 0.618], ["H", "2i", 0.3654, 0.2804, 0.1042], ["H", "2i", 0.373, 0.9173, 0.9589], ["H", "2i", 0.4058, 0.3304, 0.9438], ["H", "2i", 0.4326, 0.8647, 0.3532], ["H", "2i", 0.4392, 0.5481, 0.7402]]}}, "measured": ["Measured at an unlisted temperature: a = 8.137 Å, b = 8.629 Å, c = 8.761 Å, α = 84.88°, β = 65.35° and γ = 72.57° (Qi et al., Acta Crystallographica E, 2012; COD 2235429). The relaxed volume is 5.8% smaller. In the measured cell, the relaxed fractional coordinates put every atom but H within 0.13 Å of its measured place, and every H within 0.27 Å. A measured place of H is often rough, above all where it was found with X-rays, which hardly see H and put it too near the atom that it is bonded to."], "notes_on_the_results": {"notes": ["DFT reaches this structure both by itself and after a learned potential has taken the relaxation's first steps. No distortion of lower symmetry was looked for, except any that an order of spins or orbitals brings, so the crystal may be unstable against one.", "Its volume ends 6% smaller than in the measured structure from which it began. The calculation leaves out thermal and zero-point expansion.", "The strongest bonds, judged by their lengths, form separate MnC₁₂O₄N₁₀H₁₆ and H₂O groups, and the shortest contact between those is N–H at 1.72 Å. That joins two of one kind of part, and not parts of different kinds. Between atoms other than H it is O–N at 2.70 Å.", "The magnetic order is undecided, since the lowest states are too close to rank with confidence. The spins lie 7.9 Å or more apart and hardly couple, so they would be paramagnetic at all but the lowest temperatures.", "The band gap runs from the top of the valence bands at the zone-boundary point k = (0, 0.5, −0.5) in the majority spin to the bottom of the conduction bands at the zone-boundary point k = (0.5, 0, 0) in the other. The least direct gap within one spin lies at a point near k = (0.37, 0.12, 0.5). Here k is in the reciprocal axes of the conventional cell."]}, "run_times": {"relaxation_and_ground_state": ["The learned potential PET-OMat, first guess at the structure, which DFT may not use (55 atoms): 33 s on 4 vCPUs (AMD EPYC).", "r²SCAN+rVV10 single point, 15 runs (spin-polarised): from 11 s (55 atoms, 3×3×3 k-mesh, light settings) to 82 s (55 atoms, 80 k-points) on 16 vCPUs (AMD EPYC), summing to 5.2 min.", "r²SCAN+rVV10 relaxation, 5 runs (spin-polarised): from 35 s (55 atoms, 18 k-points, 11 steps) to 61 s (110 atoms, 40 k-points, 2 steps) on 16 vCPUs (AMD EPYC), summing to 3.9 min.", "r²SCAN+rVV10 single point with band energies, 3 runs (55 atoms, 80 k-points, spin-polarised): from 30 s (bands at 15 k-points) to 67 s (bands at 91 k-points) on 16 vCPUs (AMD EPYC), summing to 2.6 min.", "Together these used 3.2 vCPU-hours."]}}